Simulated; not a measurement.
{"formula": "HfTiNi4Al2", "space_group": "P-6m2", "property": "Bader charges", "method": {"name": "r²SCAN, with Bader's analysis of the density", "program": "our DFT code", "known_error": "In our tests on over 100 crystals, our DFT code's and VASP's mean charges of an element differed by 0.01 e in the median, and by about 0.3 e at most, in perchlorates, where our DFT code's match a calculation with all the electrons."}, "notes": ["Sites are numbered by element in the order of the structure's list, and are given only where an element's atoms differ by 0.05 e or more.", "A Bader charge is not an oxidation state: in a salt it's usually smaller, and in an alloy it also counts how the atoms share the space.", "Our own script averages the atoms' charges, and gives any maximum of the density on a bond between two like atoms of a non-metal or metalloid to those atoms.", "Electrons between the atoms, as in an electride, count as an atom's unless the density has a maximum there.", "The values leave out spin–orbit coupling."], "structure": {"cell": {"a": 4.022, "c": 7.78}, "sites": [["Hf", "1a", 0, 0, 0], ["Ti", "1d", "1/3", "2/3", 0.5], ["Ni", "2g", 0, 0, 0.3415], ["Ni", "2h", "1/3", "2/3", 0.1711], ["Al", "2i", "2/3", "1/3", 0.2646]], "relaxed_in": "r²SCAN", "starting_structure": "a calculated one from the Open Quantum Materials Database"}, "values": {"mean_charges_e": {"Hf": 1.68, "Ti": 1.46, "Ni": -1.64, "Al": 1.71}, "charges_of_unlike_sites_e": {"Ni1": -1.68, "Ni2": -1.61}, "mean_basin_volumes_Å3": {"Hf": 13.5, "Ti": 10.0, "Ni": 17.8, "Al": 7.2}}, "ground_state": {"method": "r²SCAN", "program": "our DFT code", "energy_above_hull_meV_per_atom": 35, "magnetic_order": "none"}, "run_times": {"this_property": ["Our DFT code, r²SCAN single point with Bader charges (8 atoms, 1,008 k-points): 75 s on 4 vCPUs (Intel Xeon)."]}}